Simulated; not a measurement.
{"formula": "YScAu2Si2", "space_group": "P3m1", "property": "relaxed structure and formation energy", "method": {"name": "r²SCAN", "program": "our DFT code", "known_error": "On alloys and other crystals with few anions or none in our tests, it missed measured formation enthalpies by 0.05 eV per atom and volumes by 1.5% on average. Its competing phases and elements may have used any of our builds. Put on one zero, their energies agreed within 0.13 meV per atom in nine of ten, but about one magnetic run in fifty ended in another state."}, "notes": ["A learned potential took the relaxation's first steps, and DFT finished it. No distortion of lower symmetry was looked for, except any that an order of spins or orbitals brings, so the crystal may be unstable against one.", "The values with spin–orbit coupling rest on a further run, with no atom moved. All the others leave it out. In our tests on six compounds, our DFT code and VASP differed by 0.01 eV per atom on average in the coupling's effect on the formation energy.", "The hull is built from a list of measured and predicted phases of these elements, in the same method. Most of those were relaxed by a learned potential and then loosely by DFT, which in a few left the potential's cell as it was.", "In our tests the cohesive energies of 22 transition metals missed by 0.4 eV per atom on average, and a compound carries its elements' errors in proportion.", "The states at the Fermi level are averaged over about 0.1 eV.", "A label such as Au1 counts that element's sites, in the structure's order.", "The formation energy is relative to hcp Y (ferromagnetic in r²SCAN, unlike the real metal; the moments lower that metal by about 40 meV per Y atom), hcp Sc (ferromagnetic in r²SCAN, unlike the real metal; the moments lower that metal by about 40 meV per Sc atom), fcc Au and diamond Si.", "Our list of phases has no other structure of this formula, so none was compared."], "values": {"formation_energy_eV_per_atom": -0.849, "energy_above_hull_meV_per_atom": 12, "cohesive_energy_eV_per_atom": 4.9, "band_gap_eV": 0.0, "states_at_fermi_level_per_eV_per_atom": 0.22, "unenhanced_sommerfeld_coefficient_mJ_per_K2_per_mol_of_atoms": 0.51, "density_g_per_cm3": 8.49, "volume_Å3_per_atom": 19.03, "magnetic_order": "none", "formation_energy_with_spin_orbit_eV_per_atom": -0.879, "band_gap_with_spin_orbit_eV": 0.0, "states_at_fermi_level_with_spin_orbit_per_eV_per_atom": 0.22, "dimensions_of_bonding": 3, "is_polar": true, "nearest_neighbours_Å": {"Au–Si": 2.51, "Sc–Au": 2.84, "Y–Si": 2.95}, "neighbours": {"Y": "6 Si (3 at 2.95 and 3 at 3.30 Å), 6 Au (3 at 3.02 and 3 at 3.30 Å) and 2 Sc at 3.58 and 3.61 Å", "Sc": "6 Au (3 at 2.84 and 3 at 3.10 Å), 6 Si (3 at 2.86 and 3 at 3.16 Å) and 2 Y at 3.58 and 3.61 Å", "Au1": "4 Si (3 at 2.54 and 1 at 2.82 Å), 3 Sc at 2.84 Å and 3 Y at 3.30 Å", "Au2": "3 Si at 2.51 Å, 3 Y at 3.02 Å and 3 Sc at 3.10 Å", "Si1": "4 Au (3 at 2.51 and 1 at 2.82 Å), 3 Sc at 2.86 Å and 3 Y at 3.30 Å", "Si2": "3 Au at 2.54 Å, 3 Y at 2.95 Å and 3 Sc at 3.16 Å"}, "lowest_mixture_of_other_formulas": [{"formula": "ScAuSi", "space_group": "P-6m2", "share_of_atoms": 0.5, "formation_energy_eV_per_atom": -0.805, "structure_is_from": "the Materials Project"}, {"formula": "YAuSi", "space_group": "P6_3mc", "share_of_atoms": 0.5, "formation_energy_eV_per_atom": -0.918, "structure_is_from": "the Materials Project"}], "energy_above_that_mixture_meV_per_atom": 12}, "structure": {"cell": {"a": 4.282, "c": 7.188}, "sites": [["Y", "1a", 0, 0, 0], ["Sc", "1a", 0, 0, 0.4981], ["Au", "1b", "1/3", "2/3", 0.3043], ["Au", "1c", "2/3", "1/3", 0.7581], ["Si", "1b", "1/3", "2/3", 0.6967], ["Si", "1c", "2/3", "1/3", 0.2234]], "relaxed_in": "r²SCAN", "before_relaxation": {"source": "a calculated one from the Open Quantum Materials Database", "space_group": "P3m1", "cell": {"a": 4.327, "c": 7.148}, "sites": [["Y", "1a", 0, 0, 0], ["Sc", "1a", 0, 0, 0.4984], ["Au", "1b", "1/3", "2/3", 0.303], ["Au", "1c", "2/3", "1/3", 0.7596], ["Si", "1b", "1/3", "2/3", 0.6983], ["Si", "1c", "2/3", "1/3", 0.2224]]}}, "notes_on_the_results": {"notes": ["No lower state came from starting with parallel spins.", "It has no gap, as the valence and conduction bands overlap, by at least 0.62 eV.", "With spin–orbit coupling it has no gap, as the valence and conduction bands overlap by at least 0.52 eV. Without it there is none, as they overlap by at least 0.62 eV. The two overlaps come from different k-points, so a change in them needn't all be the coupling's."]}, "run_times": {"relaxation_and_ground_state": ["The learned potential PET-MAD, first guess at the structure, which DFT may not use (6 atoms): 11 s on 4 vCPUs (AMD EPYC).", "Our DFT code, r²SCAN single point, 5 runs (6 atoms): from 8 s (320 k-points, light settings) to 19 s (972 k-points) on 4 vCPUs (AMD EPYC), summing to 67 s.", "Our DFT code, r²SCAN relaxation (6 atoms, 375 k-points, 6 steps): 20 s on 4 vCPUs (AMD EPYC).", "Our DFT code, r²SCAN single point with band energies, 2 runs (6 atoms, 450 k-points): 9 s (bands at 19 k-points) and 31 s (bands at 237 k-points) on 4 vCPUs (AMD EPYC).", "Our DFT code, r²SCAN single point with band energies (6 atoms, 450 k-points, bands at 777 k-points): 16 s on 16 vCPUs (AMD EPYC).", "Our DFT code, r²SCAN single point with density of states (6 atoms, 196 k-points, 1,568-point k-mesh for the density of states): 16 s on 4 vCPUs (AMD EPYC).", "Our DFT code, r²SCAN+SOC single point with density of states (6 atoms, 196 k-points, 1,568-point k-mesh for the density of states): 17 s on 16 vCPUs (AMD EPYC).", "Our DFT code, r²SCAN+SOC single point with band energies (6 atoms, 196 k-points, bands at 10 k-points): 22 s on 4 vCPUs (AMD EPYC).", "Together these used 21 vCPU-minutes."]}}